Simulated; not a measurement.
{"formula": "Na2Cu2TeO6", "space_group": "C2/m", "property": "dielectric response", "method": {"name": "r²SCAN finite displacements for the vibrations and the Born charges, by forces and Berry phases, and HSE06 perturbation theory for the electronic permittivity, at 0 K, in its magnetic order and averaged over that order's domains", "program": "dft", "known_error": "In our tests of this method on magnetic insulators in which HSE06 gave a value, most of them with a U, the electronic permittivity was typically 5% from the measured one (12 crystals, whose mean errors reached 10%), and the static one typically 7% (15, many measured at room temperature, whose mean errors reached 21%)."}, "notes": ["Perturbation theory here doesn't take r²SCAN with spin, so the electronic permittivity is HSE06's, on the same structure.", "The indices and the reflectance, at normal incidence, hold well below the gap and above the vibrations, and the polarisability is by Clausius and Mossotti's relation. A single permittivity is a mean over directions, and the single index and the reflectance follow from the mean electronic permittivity. The principal indices are listed lowest first, and the birefringence is their spread.", "Tensors have x along a and y in the plane of a and b, and a Born tensor is that of the atom at its site's listed position, with a row for each direction of the field. An element's sites are numbered in the structure's order.", "The listed frequencies are harmonic, at Γ and transverse, with each degenerate set given once. Stability away from Γ wasn't calculated.", "The values leave out spin–orbit coupling.", "The remaining notes are on the crystal's structure and ground state.", "r²SCAN can choose the wrong magnetic order, or give one to a crystal that really has none."], "caution": "The crystal's structure or ground state is in some doubt; see the notes after the results.", "structure": {"cell": {"a": 5.77, "b": 8.647, "c": 5.942, "beta": 114.51}, "sites": [["Na", "4g", 0, 0.1851, 0], ["Cu", "4h", 0, 0.3355, 0.5], ["Te", "2c", 0, 0, 0.5], ["O", "4i", 0.2438, 0, 0.34], ["O", "8j", 0.1895, 0.164, 0.7156]], "relaxed_in": "r²SCAN", "starting_structure": "a measured one from the Crystallography Open Database"}, "values": {"static_permittivity": 8.51, "electronic_permittivity": 3.31, "ionic_permittivity": 5.2, "refractive_index": 1.82, "principal_refractive_indices": [1.603, 1.835, 1.997], "birefringence": 0.394, "reflectance_below_the_gap": 0.084, "electronic_polarisability_Å3_per_formula_unit": 14.0, "static_permittivity_tensor": [[12.0, 0, -1.26], [0, 8.72, 0], [-1.26, 0, 4.79]], "electronic_permittivity_tensor": [[3.36, 0, 0.06], [0, 3.99, 0], [0.06, 0, 2.57]], "born_charges_e": [{"site": "Na", "mean": 1.13, "tensor": [[0.94, 0, 0.08], [0, 0.97, 0], [-0.01, 0, 1.49]]}, {"site": "Cu", "mean": 1.79, "tensor": [[1.98, 0, 0.09], [0, 2.57, 0], [0.1, 0, 0.81]]}, {"site": "Te", "mean": 4.61, "tensor": [[5.78, 0, -0.98], [0, 5.62, 0], [-0.08, 0, 2.42]]}, {"site": "O1", "mean": -1.89, "tensor": [[-2.53, 0, 0.14], [0, -2.16, 0], [0.07, 0, -0.98]]}, {"site": "O2", "mean": -1.67, "tensor": [[-1.64, -0.18, 0.09], [-0.2, -2.1, -0.08], [-0.06, -0.13, -1.26]]}], "infrared_active_frequencies_cm-1": [122, 157, 188, 232, 264, 293, 307, 319, 371, 428, 484, 489, 507, 638, 684], "permittivity_that_each_adds": [0.9, 0.26, 0.04, 0.5, 0.43, 0.05, 1.13, 0.06, 0.16, 1.0, 0.1, 0.1, 0.25, 0.11, 0.1], "other_optical_frequencies_cm-1": [98, 149, 187, 225, 234, 236, 283, 288, 367, 453, 485, 495, 543, 615, 687], "highest_polar_longitudinal_frequency_cm-1": 731}, "ground_state": {"method": "r²SCAN", "program": "dft", "energy_above_hull_meV_per_atom": 0, "magnetic_order": "antiferromagnetic"}, "notes_on_the_results": {"notes": ["Of the 5.20 that the ions add to the mean permittivity, 1.13 comes from the vibration at 307 cm⁻¹ (kinetic energy 70% O and 24% Te), 1.00 from that at 428 cm⁻¹ (79% O and 11% Te) and 0.90 from that at 122 cm⁻¹ (56% Cu, 18% Te, 15% Na and 11% O). The polar vibrations' mean frequency, weighted by what each adds and taken over inverse squares, is 218 cm⁻¹.", "The lowest optical vibration's kinetic energy is 90% Cu, and the highest one's 100% O.", "The structure's symmetry forbids piezoelectricity.", "For comparison, the crystal was relaxed again and calculated wholly in PBEsol, with a U of 7 eV on Cu. Its volume there is 0.2% larger. Its gap on the k-mesh is then 1.93 eV. That gives a mean electronic permittivity of 4.13 and a static one of 10.0, with the lowest vibration at 89 cm⁻¹. That relaxation, and any run in PBEsol with phonons or Berry phases, count in this record's times, but not in its values.", "The remaining notes are on the crystal's structure and ground state.", "Without a U, the gap in r²SCAN of a compound with moments on an open d shell can be several times too narrow."]}, "run_times": {"this_property": ["r²SCAN finite-difference Γ-point phonons with their ground state (22 atoms, 64 k-points, spin-polarised): 7.0 min on 16 vCPUs (AMD EPYC).", "r²SCAN single point with Berry-phase polarisation, 34 runs (22 atoms, 120 k-points, spin-polarised): 19 to 74 s each on 16 vCPUs (AMD EPYC), summing to 25 min.", "HSE06 single point (22 atoms, 18 k-points, spin-polarised): 34 s on 16 vCPUs (AMD EPYC).", "HSE06 DFPT permittivity and Born charges with their ground state (22 atoms, 18 k-points, further k-points of its own for the field's response, spin-polarised): 4.0 min on 32 vCPUs (AMD EPYC).", "PBEsol+U single point, 4 runs (22 atoms, spin-polarised): from 13 s (24 k-points, light settings) to 29 s (40 k-points) on 4 vCPUs (AMD EPYC), summing to 82 s.", "PBEsol+U single point (22 atoms, 168 k-points, spin-polarised): 22 s on 16 vCPUs (AMD EPYC).", "PBEsol+U search for the lowest filling of the orbitals, 2 runs (22 atoms, 12 k-points, spin-polarised, light settings): 9 to 17 s each on 4 vCPUs (AMD EPYC).", "PBEsol+U relaxation (22 atoms, 40 k-points, spin-polarised, 6 steps): 16 s on 16 vCPUs (AMD EPYC).", "PBEsol+U single point with band energies, 3 runs (22 atoms, 168 k-points, spin-polarised): from 21 s (bands at 15 k-points) to 43 s (bands at 146 k-points) on 16 vCPUs (AMD EPYC), summing to 95 s.", "PBEsol+U DFPT Γ-point phonons, permittivity and Born charges with their ground state (22 atoms, 64 k-points, further k-points of its own for the field's response, spin-polarised): 3.1 min on 16 vCPUs (AMD EPYC).", "Together these used 12 vCPU-hours."]}}